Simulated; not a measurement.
{"series": "dissociative adsorption, as the site changes (reaction: AsH₂C(CH₃)₃(g) → AsHC(CH₃)₃* + H*; crystal: InAs; face: (001)-β2(2×4); cover of the other sites: none)", "what_changes": "the site", "about": "These values are gathered from the members' own records, and the series may have further members that aren't given here. A pair of members is compared in the methods that have both. The methods disagree on it if two put it in opposite orders, each by more than any stated margin, and it's otherwise too close to tell if one is within that margin. Signs are counted likewise. A percentage is null where the mean size is within the margin. Agreement between methods doesn't show that they're right.", "quantities": [{"quantity": "the barrier from the lowest earlier minimum on the surface to the saddle, in eV", "methods_and_checks": ["Plane-wave PAW DFT on slabs in the DFT code, with no zero-point terms. A learned potential proposed the structures, r²SCAN+rVV10 converged them, and any other method is a single point on those. This sort of step missed our check against measurements. Against 3 measured activation energies of hydrides' and HCl's sticking on Si(001) and Ge(001), with zero-point terms added and the lowest of our mechanisms for each, r²SCAN+rVV10 was off by 0.33 eV on average (98% of their mean size), and too low in each. On the same structures the error was 0.26 eV (77%) in HSE06-D3(BJ), 0.21 eV (62%) in rev-vdW-DF2, 0.19 eV (57%) in RPBE. An apparent activation energy of sticking is only a rough measure of the saddle's energy from the gas. RPBE has no dispersion term, so can put a state that dispersion binds, as it does a large adsorbed molecule, far too high. The methods' agreement is therefore also counted without it."], "members": [{"member": "at a threefold atom at the trench's edge and the dimer atom that it bears (bare In and bare As)", "r²SCAN+rVV10": 1.08, "HSE06-D3(BJ)": 1.18, "rev-vdW-DF2": 1.01, "RPBE": 0.87}, {"member": "at the two atoms of one dimer (bare As and bare As)", "note": "Its own record lists a doubt. ", "r²SCAN+rVV10": 1.27, "HSE06-D3(BJ)": 1.35, "rev-vdW-DF2": 1.09, "RPBE": 1.08}], "agreement": {"margin": 0.03, "all methods but RPBE": {"on_each_member's_sign": {"agree": 2, "disagree": 0}, "on_each_pair's_order": {"agree": 1, "disagree": 0}}, "all methods": {"on_each_member's_sign": {"agree": 2, "disagree": 0}, "on_each_pair's_order": {"agree": 1, "disagree": 0}}, "HSE06-D3(BJ) against r²SCAN+rVV10": {"on_each_member's_sign": {"agree": 2, "disagree": 0}, "on_each_pair's_order": {"agree": 1, "disagree": 0}, "mean_difference": 0.09, "mean_absolute_difference_as_percent_of_the_mean_size": 7.7, "mean_absolute_difference_in_changes_between_members_as_percent_of_their_mean_size": 10.5}, "rev-vdW-DF2 against r²SCAN+rVV10": {"on_each_member's_sign": {"agree": 2, "disagree": 0}, "on_each_pair's_order": {"agree": 1, "disagree": 0}, "mean_difference": -0.125, "mean_absolute_difference_as_percent_of_the_mean_size": 10.6, "mean_absolute_difference_in_changes_between_members_as_percent_of_their_mean_size": 57.9}, "RPBE against r²SCAN+rVV10": {"on_each_member's_sign": {"agree": 2, "disagree": 0}, "on_each_pair's_order": {"agree": 1, "disagree": 0}, "mean_difference": -0.2, "mean_absolute_difference_as_percent_of_the_mean_size": 17.0, "mean_absolute_difference_in_changes_between_members_as_percent_of_their_mean_size": 10.5}}}, {"quantity": "the largest rise on the whole way from the reactants to the products, any desorption included, in eV", "methods_and_checks": ["Plane-wave PAW DFT on slabs in the DFT code, with no zero-point terms. A learned potential proposed the structures, r²SCAN+rVV10 converged them, and any other method is a single point on those. This sort of step missed our check against measurements. Against 3 measured activation energies of hydrides' and HCl's sticking on Si(001) and Ge(001), with zero-point terms added and the lowest of our mechanisms for each, r²SCAN+rVV10 was off by 0.33 eV on average (98% of their mean size), and too low in each. On the same structures the error was 0.26 eV (77%) in HSE06-D3(BJ), 0.21 eV (62%) in rev-vdW-DF2, 0.19 eV (57%) in RPBE. An apparent activation energy of sticking is only a rough measure of the saddle's energy from the gas. RPBE has no dispersion term, so can put a state that dispersion binds, as it does a large adsorbed molecule, far too high. The methods' agreement is therefore also counted without it."], "members": [{"member": "at a threefold atom at the trench's edge and the dimer atom that it bears (bare In and bare As)", "r²SCAN+rVV10": 1.08, "HSE06-D3(BJ)": 1.18, "rev-vdW-DF2": 1.01, "RPBE": 0.87}, {"member": "at the two atoms of one dimer (bare As and bare As)", "note": "Its own record lists a doubt. ", "r²SCAN+rVV10": 1.27, "HSE06-D3(BJ)": 1.35, "rev-vdW-DF2": 1.09, "RPBE": 1.08}], "agreement": {"margin": 0.03, "all methods but RPBE": {"on_each_member's_sign": {"agree": 2, "disagree": 0}, "on_each_pair's_order": {"agree": 1, "disagree": 0}}, "all methods": {"on_each_member's_sign": {"agree": 2, "disagree": 0}, "on_each_pair's_order": {"agree": 1, "disagree": 0}}, "HSE06-D3(BJ) against r²SCAN+rVV10": {"on_each_member's_sign": {"agree": 2, "disagree": 0}, "on_each_pair's_order": {"agree": 1, "disagree": 0}, "mean_difference": 0.09, "mean_absolute_difference_as_percent_of_the_mean_size": 7.7, "mean_absolute_difference_in_changes_between_members_as_percent_of_their_mean_size": 10.5}, "rev-vdW-DF2 against r²SCAN+rVV10": {"on_each_member's_sign": {"agree": 2, "disagree": 0}, "on_each_pair's_order": {"agree": 1, "disagree": 0}, "mean_difference": -0.125, "mean_absolute_difference_as_percent_of_the_mean_size": 10.6, "mean_absolute_difference_in_changes_between_members_as_percent_of_their_mean_size": 57.9}, "RPBE against r²SCAN+rVV10": {"on_each_member's_sign": {"agree": 2, "disagree": 0}, "on_each_pair's_order": {"agree": 1, "disagree": 0}, "mean_difference": -0.2, "mean_absolute_difference_as_percent_of_the_mean_size": 17.0, "mean_absolute_difference_in_changes_between_members_as_percent_of_their_mean_size": 10.5}}}, {"quantity": "the saddle's energy from the gas, in eV", "methods_and_checks": ["Plane-wave PAW DFT on slabs in the DFT code, with no zero-point terms. A learned potential proposed the structures, r²SCAN+rVV10 converged them, and any other method is a single point on those. This sort of step missed our check against measurements. Against 3 measured activation energies of hydrides' and HCl's sticking on Si(001) and Ge(001), with zero-point terms added and the lowest of our mechanisms for each, r²SCAN+rVV10 was off by 0.33 eV on average (98% of their mean size), and too low in each. On the same structures the error was 0.26 eV (77%) in HSE06-D3(BJ), 0.21 eV (62%) in rev-vdW-DF2, 0.19 eV (57%) in RPBE. An apparent activation energy of sticking is only a rough measure of the saddle's energy from the gas. RPBE has no dispersion term, so can put a state that dispersion binds, as it does a large adsorbed molecule, far too high. The methods' agreement is therefore also counted without it."], "members": [{"member": "at a threefold atom at the trench's edge and the dimer atom that it bears (bare In and bare As)", "r²SCAN+rVV10": 0.06, "HSE06-D3(BJ)": -0.11, "rev-vdW-DF2": 0.2, "RPBE": 0.84}, {"member": "at the two atoms of one dimer (bare As and bare As)", "note": "Its own record lists a doubt. ", "r²SCAN+rVV10": 0.25, "HSE06-D3(BJ)": 0.07, "rev-vdW-DF2": 0.27, "RPBE": 1.06}], "agreement": {"margin": 0.03, "all methods but RPBE": {"on_each_member's_sign": {"agree": 1, "disagree": 1}, "on_each_pair's_order": {"agree": 1, "disagree": 0}}, "all methods": {"on_each_member's_sign": {"agree": 1, "disagree": 1}, "on_each_pair's_order": {"agree": 1, "disagree": 0}}, "HSE06-D3(BJ) against r²SCAN+rVV10": {"on_each_member's_sign": {"agree": 1, "disagree": 1}, "on_each_pair's_order": {"agree": 1, "disagree": 0}, "mean_difference": -0.175, "mean_absolute_difference_as_percent_of_the_mean_size": 112.9, "mean_absolute_difference_in_changes_between_members_as_percent_of_their_mean_size": 5.3}, "rev-vdW-DF2 against r²SCAN+rVV10": {"on_each_member's_sign": {"agree": 2, "disagree": 0}, "on_each_pair's_order": {"agree": 1, "disagree": 0}, "mean_difference": 0.08, "mean_absolute_difference_as_percent_of_the_mean_size": 51.6, "mean_absolute_difference_in_changes_between_members_as_percent_of_their_mean_size": 63.2}, "RPBE against r²SCAN+rVV10": {"on_each_member's_sign": {"agree": 2, "disagree": 0}, "on_each_pair's_order": {"agree": 1, "disagree": 0}, "mean_difference": 0.795, "mean_absolute_difference_as_percent_of_the_mean_size": 512.9, "mean_absolute_difference_in_changes_between_members_as_percent_of_their_mean_size": 15.8}}}, {"quantity": "the adsorption energy, in eV", "methods_and_checks": ["Plane-wave PAW DFT on slabs in the DFT code, with no zero-point terms. A learned potential proposed the structures, r²SCAN+rVV10 converged them, and any other method is a single point on those. This sort of step missed our check against measurements. Against 3 measured activation energies of hydrides' and HCl's sticking on Si(001) and Ge(001), with zero-point terms added and the lowest of our mechanisms for each, r²SCAN+rVV10 was off by 0.33 eV on average (98% of their mean size), and too low in each. On the same structures the error was 0.26 eV (77%) in HSE06-D3(BJ), 0.21 eV (62%) in rev-vdW-DF2, 0.19 eV (57%) in RPBE. An apparent activation energy of sticking is only a rough measure of the saddle's energy from the gas. RPBE has no dispersion term, so can put a state that dispersion binds, as it does a large adsorbed molecule, far too high. The methods' agreement is therefore also counted without it."], "members": [{"member": "at a threefold atom at the trench's edge and the dimer atom that it bears (bare In and bare As)", "r²SCAN+rVV10": -1.02, "HSE06-D3(BJ)": -1.28, "rev-vdW-DF2": -0.82, "RPBE": -0.02}, {"member": "at the two atoms of one dimer (bare As and bare As)", "note": "Its own record lists a doubt. ", "r²SCAN+rVV10": -1.02, "HSE06-D3(BJ)": -1.28, "rev-vdW-DF2": -0.82, "RPBE": -0.02}], "agreement": {"margin": 0.03, "all methods but RPBE": {"on_each_member's_sign": {"agree": 2, "disagree": 0}, "on_each_pair's_order": {"agree": 0, "disagree": 0, "too_close_to_tell": 1}}, "all methods": {"on_each_member's_sign": {"agree": 0, "disagree": 0, "too_close_to_tell": 2}, "on_each_pair's_order": {"agree": 0, "disagree": 0, "too_close_to_tell": 1}}, "HSE06-D3(BJ) against r²SCAN+rVV10": {"on_each_member's_sign": {"agree": 2, "disagree": 0}, "on_each_pair's_order": {"agree": 0, "disagree": 0, "too_close_to_tell": 1}, "mean_difference": -0.26, "mean_absolute_difference_as_percent_of_the_mean_size": 25.5, "mean_absolute_difference_in_changes_between_members_as_percent_of_their_mean_size": null}, "rev-vdW-DF2 against r²SCAN+rVV10": {"on_each_member's_sign": {"agree": 2, "disagree": 0}, "on_each_pair's_order": {"agree": 0, "disagree": 0, "too_close_to_tell": 1}, "mean_difference": 0.2, "mean_absolute_difference_as_percent_of_the_mean_size": 19.6, "mean_absolute_difference_in_changes_between_members_as_percent_of_their_mean_size": null}, "RPBE against r²SCAN+rVV10": {"on_each_member's_sign": {"agree": 0, "disagree": 0, "too_close_to_tell": 2}, "on_each_pair's_order": {"agree": 0, "disagree": 0, "too_close_to_tell": 1}, "mean_difference": 1.0, "mean_absolute_difference_as_percent_of_the_mean_size": 98.0, "mean_absolute_difference_in_changes_between_members_as_percent_of_their_mean_size": null}}}, {"quantity": "the reaction energy, in eV", "methods_and_checks": ["Plane-wave PAW DFT on slabs in the DFT code, with no zero-point terms. A learned potential proposed the structures, r²SCAN+rVV10 converged them, and any other method is a single point on those. This sort of step missed our check against measurements. Against 3 measured activation energies of hydrides' and HCl's sticking on Si(001) and Ge(001), with zero-point terms added and the lowest of our mechanisms for each, r²SCAN+rVV10 was off by 0.33 eV on average (98% of their mean size), and too low in each. On the same structures the error was 0.26 eV (77%) in HSE06-D3(BJ), 0.21 eV (62%) in rev-vdW-DF2, 0.19 eV (57%) in RPBE. An apparent activation energy of sticking is only a rough measure of the saddle's energy from the gas. RPBE has no dispersion term, so can put a state that dispersion binds, as it does a large adsorbed molecule, far too high. The methods' agreement is therefore also counted without it."], "members": [{"member": "at a threefold atom at the trench's edge and the dimer atom that it bears (bare In and bare As)", "r²SCAN+rVV10": -0.92, "HSE06-D3(BJ)": -1.19, "rev-vdW-DF2": -0.72, "RPBE": 0.13}, {"member": "at the two atoms of one dimer (bare As and bare As)", "note": "Its own record lists a doubt. ", "r²SCAN+rVV10": -0.98, "HSE06-D3(BJ)": -1.26, "rev-vdW-DF2": -0.79, "RPBE": 0.07}], "agreement": {"margin": 0.03, "all methods but RPBE": {"on_each_member's_sign": {"agree": 2, "disagree": 0}, "on_each_pair's_order": {"agree": 1, "disagree": 0}}, "all methods": {"on_each_member's_sign": {"agree": 0, "disagree": 2}, "on_each_pair's_order": {"agree": 1, "disagree": 0}}, "HSE06-D3(BJ) against r²SCAN+rVV10": {"on_each_member's_sign": {"agree": 2, "disagree": 0}, "on_each_pair's_order": {"agree": 1, "disagree": 0}, "mean_difference": -0.275, "mean_absolute_difference_as_percent_of_the_mean_size": 28.9, "mean_absolute_difference_in_changes_between_members_as_percent_of_their_mean_size": 16.7}, "rev-vdW-DF2 against r²SCAN+rVV10": {"on_each_member's_sign": {"agree": 2, "disagree": 0}, "on_each_pair's_order": {"agree": 1, "disagree": 0}, "mean_difference": 0.195, "mean_absolute_difference_as_percent_of_the_mean_size": 20.5, "mean_absolute_difference_in_changes_between_members_as_percent_of_their_mean_size": 16.7}, "RPBE against r²SCAN+rVV10": {"on_each_member's_sign": {"agree": 0, "disagree": 2}, "on_each_pair's_order": {"agree": 1, "disagree": 0}, "mean_difference": 1.05, "mean_absolute_difference_as_percent_of_the_mean_size": 110.5, "mean_absolute_difference_in_changes_between_members_as_percent_of_their_mean_size": 0.0}}}]}